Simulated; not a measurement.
{"formula": "TlTaV2O8", "space_group": "Pnma", "property": "effective masses", "method": {"name": "r²SCAN without spin–orbit coupling or phonons, as the bare bands' conductivity masses, averaged over each edge's carriers at 300 K", "program": "The DFT code and BoltzTraP2 26.3.1", "known_error": "We have no test on bands as narrow as its holes', whose masses depend strongly on the functional, and whose real carriers often hop as small polarons, while in our tests the electrons' masses of 12 semiconductors were 8% off HSE06's."}, "notes": ["A carrier's mass is the harmonic mean over directions.", "The distance to the next band is the least at one k-point, among the states within 0.1 eV of the edge.", "Spin–orbit coupling on its heavy atoms can change the masses markedly.", "Coordinates of k are in the reciprocal axes of the conventional cell.", "The remaining notes are on the crystal's structure and ground state.", "In our tests on thirteen oxides of pentavalent V, the gap in r²SCAN was from 13% narrower than the measured one to 30% wider, and more often wider."], "values": {"electron_mass_mₑ": 2.6, "electron_masses_by_direction_mₑ": {"along b": 1.3, "along c": 3.1, "along a": 18}, "electron_density_of_states_mass_mₑ": 6.7, "effective_density_of_conduction_states_at_300_K_per_cm3": 4.3e+20, "conduction_bottom_at": "near k = (0, 0.24, 0)", "distance_to_the_next_conduction_band_eV": 0.0, "hole_mass_mₑ": 7.6, "hole_masses_by_direction_mₑ": {"along a": 5.7, "along c": 8.3, "along b": 10}, "hole_density_of_states_mass_mₑ": 10, "effective_density_of_valence_states_at_300_K_per_cm3": 8e+20, "valence_top_at": "Γ", "distance_to_the_next_valence_band_eV": 0.0}, "structure": {"cell": {"a": 15.009, "b": 5.601, "c": 8.978}, "sites": [["Tl", "4c", 0.0967, 0.25, 0.061], ["Ta", "4c", 0.1588, 0.25, 0.5043], ["V", "4c", 0.3383, 0.25, 0.2537], ["V", "4c", 0.4386, 0.25, 0.8152], ["O", "4c", 0.0357, 0.25, 0.5829], ["O", "4c", 0.2798, 0.25, 0.4225], ["O", "4c", 0.4441, 0.25, 0.2869], ["O", "4c", 0.4592, 0.25, 0.6365], ["O", "8d", 0.1233, 0.0045, 0.3572], ["O", "8d", 0.1898, 0.0013, 0.6501]], "relaxed_in": "r²SCAN", "starting_structure": "a calculated one from the Materials Project"}, "ground_state": {"method": "r²SCAN", "program": "dft", "energy_above_hull_meV_per_atom": 0, "magnetic_order": "none"}, "run_times": {"this_property": ["r²SCAN single point with band energies, 6 runs (48 atoms, 12 k-points): from 19 s (bands at 22 k-points) to 2.5 min (bands at 320 k-points) on 16 vCPUs (AMD EPYC), summing to 7.1 min.", "r²SCAN single point with band energies (48 atoms, 12 k-points, bands at 2 k-points): 17 s on 4 vCPUs (AMD EPYC).", "BoltzTraP2, band interpolation and Boltzmann transport (48 atoms, 22 bands, 508 irreducible k-points): 8 s on 4 vCPUs (Intel Xeon).", "Together these used 1.9 vCPU-hours."]}}